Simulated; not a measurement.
{"formula": "Ti2VO6", "space_group": "P4_2/mnm", "property": "infrared spectrum", "method": {"name": "r²SCAN+U (U = 1.4 eV on Ti and 1 eV on V), from the harmonic vibrations at Γ and the Born charges, with those charges from Berry phases, and with the electronic permittivity in HSE06", "program": "dft", "known_error": "In our tests of r²SCAN on 200 measured infrared and Raman lines of 41 crystals, half of the frequencies were within 1.6% and nine in ten within 7%, soft ones worst, but no intensity was compared with a measurement; none of those tests was on a magnet."}, "notes": ["In our tests HSE06's electronic permittivity was 5% below the measured one in MnO, and 7 to 25% below PBEsol+U's in four oxides.", "By symmetry, the optical modes are 4A1g + 2B1g + 4B2g + 6Eg, seen in Raman spectra alone; 4A2u + 8Eu, seen in infrared spectra alone; and A1u + 2A2g + 5B1u + B2u, seen in neither.", "Only a few kinds of bond are examined in naming a mode's motion, so it may also stretch others.", "The magnetic order has less symmetry than the atoms, and the modes are averaged over its domains, so any splitting that it causes is left out.", "The lines are at their harmonic, transverse frequencies, and a negative one is imaginary. Stability away from Γ wasn't calculated. Intensities are areas, averaged over directions and for a mole of the formula as it's written. A relative one has the largest as 100, and is null where symmetry forbids the line. Brackets give the direction of the field that is absorbed. Only the main shares of the kinetic energy are given.", "The remaining notes are on the crystal's structure and ground state.", "r²SCAN+U can choose the wrong magnetic order, or give one to a crystal that really has none.", "A U can give moments to a compound with one d electron that really has none, as it does the metal SrVO₃, and VO₂, whose ions really pair."], "caution": "Some of these results are doubtful; see the notes after them.", "structure": {"cell": {"a": 4.549, "c": 8.904}, "sites": [["Ti", "4e", 0, 0, 0.3308], ["V", "2a", 0, 0, 0], ["O", "4f", 0.2968, 0.2968, 0], ["O", "8j", 0.3043, 0.3043, 0.3332]], "relaxed_in": "r²SCAN+U (U = 1.4 eV on Ti and 1 eV on V)", "starting_structure": "a calculated one from the Alexandria database"}, "values": {"infrared_active_lines": 12, "strongest_line_cm-1": null, "as_calculated_for_the_unstable_structure": {"strongest_line_cm-1": null, "its_intensity_km_per_mol": null, "total_intensity_km_per_mol": 22464, "highest_polar_longitudinal_frequency_cm-1": 856, "lines": [{"frequency_cm-1": -159, "symmetry": "Eu (⊥ c)", "relative_intensity": 100, "raman_active": false, "kinetic_energy": "O 39%, V 39%, Ti 23%", "motion": "stretches V–O and Ti–O"}, {"frequency_cm-1": 85, "symmetry": "Eg", "relative_intensity": null, "raman_active": true, "kinetic_energy": "Ti 98%"}, {"frequency_cm-1": 126, "symmetry": "B1u", "relative_intensity": null, "raman_active": false, "kinetic_energy": "Ti 67%, V 30%"}, {"frequency_cm-1": 148, "symmetry": "B1g", "relative_intensity": null, "raman_active": true, "kinetic_energy": "O 100%"}, {"frequency_cm-1": 177, "symmetry": "Eu (⊥ c)", "relative_intensity": 34, "raman_active": false, "kinetic_energy": "V 38%, Ti 33%, O 30%"}, {"frequency_cm-1": 204, "symmetry": "A2u (∥ c)", "relative_intensity": 85, "raman_active": false, "kinetic_energy": "O 60%, Ti 34%", "motion": "stretches Ti–O"}, {"frequency_cm-1": 227, "symmetry": "A1u", "relative_intensity": null, "raman_active": false, "kinetic_energy": "O 100%"}, {"frequency_cm-1": 234, "symmetry": "A2g", "relative_intensity": null, "raman_active": false, "kinetic_energy": "O 100%"}, {"frequency_cm-1": 297, "symmetry": "Eg", "relative_intensity": null, "raman_active": true, "kinetic_energy": "O 95%"}, {"frequency_cm-1": 299, "symmetry": "Eu (⊥ c)", "relative_intensity": 6, "raman_active": false, "kinetic_energy": "O 63%, Ti 25%"}, {"frequency_cm-1": 314, "symmetry": "Eu (⊥ c)", "relative_intensity": 1, "raman_active": false, "kinetic_energy": "V 50%, O 32%, Ti 18%"}, {"frequency_cm-1": 315, "symmetry": "Eg", "relative_intensity": null, "raman_active": true, "kinetic_energy": "Ti 88%"}, {"frequency_cm-1": 328, "symmetry": "B2g", "relative_intensity": null, "raman_active": true, "kinetic_energy": "Ti 64%, O 36%"}, {"frequency_cm-1": 346, "symmetry": "B1u", "relative_intensity": null, "raman_active": false, "kinetic_energy": "V 47%, O 30%, Ti 23%"}, {"frequency_cm-1": 356, "symmetry": "A1g", "relative_intensity": null, "raman_active": true, "kinetic_energy": "Ti 95%", "motion": "stretches Ti–O"}, {"frequency_cm-1": 379, "symmetry": "B1g", "relative_intensity": null, "raman_active": true, "kinetic_energy": "O 100%"}, {"frequency_cm-1": 379, "symmetry": "B2u", "relative_intensity": null, "raman_active": false, "kinetic_energy": "O 100%"}, {"frequency_cm-1": 383, "symmetry": "A2u (∥ c)", "relative_intensity": 0, "raman_active": false, "kinetic_energy": "V 72%, Ti 26%", "motion": "stretches V–O"}, {"frequency_cm-1": 384, "symmetry": "Eu (⊥ c)", "relative_intensity": 6, "raman_active": false, "kinetic_energy": "O 64%, Ti 24%"}, {"frequency_cm-1": 393, "symmetry": "Eg", "relative_intensity": null, "raman_active": true, "kinetic_energy": "O 93%", "motion": "stretches Ti–O"}, {"frequency_cm-1": 413, "symmetry": "Eu (⊥ c)", "relative_intensity": 3, "raman_active": false, "kinetic_energy": "O 69%, Ti 22%"}, {"frequency_cm-1": 439, "symmetry": "A2g", "relative_intensity": null, "raman_active": false, "kinetic_energy": "O 100%"}, {"frequency_cm-1": 440, "symmetry": "B1u", "relative_intensity": null, "raman_active": false, "kinetic_energy": "O 97%", "motion": "stretches Ti–O"}, {"frequency_cm-1": 454, "symmetry": "Eu (⊥ c)", "relative_intensity": 6, "raman_active": false, "kinetic_energy": "O 90%"}, {"frequency_cm-1": 467, "symmetry": "Eg", "relative_intensity": null, "raman_active": true, "kinetic_energy": "O 98%", "motion": "stretches Ti–O"}, {"frequency_cm-1": 494, "symmetry": "A1g", "relative_intensity": null, "raman_active": true, "kinetic_energy": "O 99%"}, {"frequency_cm-1": 504, "symmetry": "Eg", "relative_intensity": null, "raman_active": true, "kinetic_energy": "O 100%", "motion": "stretches Ti–O and V–O"}, {"frequency_cm-1": 509, "symmetry": "A2u (∥ c)", "relative_intensity": 0, "raman_active": false, "kinetic_energy": "O 100%"}, {"frequency_cm-1": 524, "symmetry": "B2g", "relative_intensity": null, "raman_active": true, "kinetic_energy": "O 96%", "motion": "stretches V–O and Ti–O"}, {"frequency_cm-1": 536, "symmetry": "Eu (⊥ c)", "relative_intensity": 26, "raman_active": false, "kinetic_energy": "O 74%", "motion": "stretches Ti–O"}, {"frequency_cm-1": 571, "symmetry": "B1u", "relative_intensity": null, "raman_active": false, "kinetic_energy": "O 96%", "motion": "stretches Ti–O"}, {"frequency_cm-1": 581, "symmetry": "A1g", "relative_intensity": null, "raman_active": true, "kinetic_energy": "O 96%", "motion": "stretches Ti–O"}, {"frequency_cm-1": 696, "symmetry": "B1u", "relative_intensity": null, "raman_active": false, "kinetic_energy": "O 73%, V 19%", "motion": "stretches V–O and Ti–O"}, {"frequency_cm-1": 718, "symmetry": "B2g", "relative_intensity": null, "raman_active": true, "kinetic_energy": "O 70%, Ti 30%", "motion": "stretches Ti–O"}, {"frequency_cm-1": 723, "symmetry": "A1g", "relative_intensity": null, "raman_active": true, "kinetic_energy": "O 100%", "motion": "stretches V–O and Ti–O"}, {"frequency_cm-1": 751, "symmetry": "A2u (∥ c)", "relative_intensity": 0, "raman_active": false, "kinetic_energy": "O 99%", "motion": "stretches Ti–O"}, {"frequency_cm-1": 817, "symmetry": "B2g", "relative_intensity": null, "raman_active": true, "kinetic_energy": "O 98%", "motion": "stretches Ti–O"}]}}, "ground_state": {"method": "r²SCAN+U", "program": "dft", "energy_above_hull_meV_per_atom": 21, "magnetic_order": "antiferromagnetic"}, "notes_on_the_results": {"notes": ["The mode at 159i cm⁻¹ would give the strongest line if its frequency were real. The second strongest line, at 204 cm⁻¹, is 85% as strong as the strongest, so a small error could make them change places. No line or strength counts as a value, since the structure is unstable.", "The Born charges, as means over directions and each element's atoms, are 6.71 for Ti, 6.35 for V and −3.30 for O. A line's dipole needn't follow from the mean Born charges, since their principal values run from 4.35 to 8.21 for V and from −5.64 to −1.33 for O.", "An imaginary frequency means that in r²SCAN+U the crystal would distort along that vibration. Moving the atoms along the vibration at 159i cm⁻¹ would lower the space group to Amm2 or Pmn2_1, or further, depending on how its components are combined."]}, "run_times": {"this_property": ["r²SCAN+U finite-difference Γ-point phonons with their ground state (36 atoms, 72 k-points, spin-polarised): 82 min on 16 vCPUs (AMD EPYC).", "r²SCAN+U single point with Berry-phase polarisation, 31 runs (36 atoms, 160 k-points, spin-polarised): 4.6 to 8.1 min each on 16 vCPUs (AMD EPYC), summing to 3.2 h.", "HSE06 single point (36 atoms, 24 k-points, spin-polarised): 8.5 min on 16 vCPUs (AMD EPYC).", "HSE06 DFPT permittivity and Born charges with their ground state (36 atoms, 24 k-points, spin-polarised): 37 min on 32 vCPUs (AMD EPYC).", "Together these used 95 vCPU-hours."]}}